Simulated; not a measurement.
{"formula": "V2O3", "space_group": "R-3c", "property": "sound speeds, the Debye temperature, and rough estimates of the thermal conductivity", "method": {"name": "Christoffel's equation for sound, starting from the crystal as relaxed in vdW-DF-cx", "program": "VASP 6.6.1", "run_in": "vdW-DF-cx", "by_quantity": ["Debye temperature, longitudinal speed of sound, transverse speed of sound: vdW-DF-cx, from the elastic constants"], "in_general": "The elastic constants, from strained cells in the ground state's own method, give the speeds and the Debye temperature. Cahill's model gives the conductivity of a glass, and Slack's formula a rough one for the crystal, with no scattering calculated and the anharmonicity guessed from Poisson's ratio. In our test on 51 measured crystals, with r²SCAN's elastic constants, Slack's was typically off by a factor of 2.6, either way. The ground state's own program gives the stresses. Our own scripts fit the elastic constants to them, and apply the published formulas.", "caveats": ["The ground state's runs didn't search the filling of the open d or f shell, so a state of lower energy, perhaps with a gap, may have been missed."]}, "values": {"longitudinal_sound_speed_of_a_polycrystal_in_km/s": 8.79, "shear_sound_speed_of_a_polycrystal_in_km/s": 4.75, "Debye_mean_of_the_sound_speeds_in_km/s": 5.25, "highest_sound_speed_in_any_direction_in_km/s": 9.49, "lowest_sound_speed_in_any_direction_in_km/s": 4.19, "acoustic_impedance_of_a_polycrystal_in_MRayl": 46.3, "Debye_temperature_from_the_elastic_constants_in_K": 740, "least_lattice_thermal_conductivity_at_300_K_by_Cahill's_model_in_W/(m_K)": 1.58, "lattice_thermal_conductivity_at_300_K_by_Slack's_formula_in_W/(m_K)": null}, "structure": {"cell": {"a": 4.793, "c": 14.242}, "sites": [["V", "12c", 0, 0, 0.1601], ["O", "18e", 0.3258, 0, 0.25]], "relaxed_in": "vdW-DF-cx", "starting_structure": "a measured one from the Crystallography Open Database"}, "notes_on_the_results": {"notes": ["Sound, from the elastic constants by VASP's vdW-DF-cx: in a polycrystal 8.79 km/s lengthwise and 4.75 in shear, from a bulk modulus of 249 GPa, a shear modulus of 119 GPa and a density of 5.27 g/cm³. Its acoustic impedance is 46.3 MRayl.", "The three waves' speeds in km/s are 8.26, 5.61 and 4.27 along a; 8.94, 5.54 and 5.54 along c. Over all directions they range from 4.19 to 9.49.", "Debye temperature: 740 K, from a mean speed of 5.25 km/s, which is over the single crystal's directions and weights the slowest waves most.", "Cahill's model gives 1.58 W/(m K) at 300 K for the conductivity that its lattice would have as a glass, which is roughly the least that it could have.", "In vdW-DF-cx it is a metal, whose electrons carry and scatter heat, so Slack's estimate is left out."]}, "run_times": {"this_calculation": ["The learned potential PET-OMat, finite-difference Hessian to precondition DFT's relaxation, 5 runs (10 atoms): 10 to 11 s each on 4 vCPUs (AMD EPYC), summing to 51 s.", "VASP, vdW-DF-cx relaxation in a fixed cell for the elastic constants, 5 runs (10 atoms, 12×12×12 k-mesh, spin-polarised): from 7.3 min (2 steps) to 65 min (4 steps) on 16 vCPUs, summing to 4.1 h.", "Together these used 65 vCPU-hours."]}}